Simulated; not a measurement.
{"formula": "CsOs2O6", "space_group": "Fd-3m", "property": "sound speeds, the Debye temperature, and rough estimates of the thermal conductivity", "method": {"name": "Christoffel's equation for sound, starting from the crystal as relaxed in revTPSS", "program": "VASP 6.6.1", "run_in": "revTPSS", "by_quantity": ["Debye temperature, longitudinal speed of sound, transverse speed of sound: revTPSS, from the elastic constants"], "in_general": "The elastic constants, from strained cells in the ground state's own method, give the speeds and the Debye temperature. Cahill's model gives the conductivity of a glass, and Slack's formula a rough one for the crystal, with no scattering calculated and the anharmonicity guessed from Poisson's ratio. In our test on 51 measured crystals, with r²SCAN's elastic constants, Slack's was typically off by a factor of 2.6, either way. The ground state's own program gives the stresses. Our own scripts fit the elastic constants to them, and apply the published formulas."}, "values": {"longitudinal_sound_speed_of_a_polycrystal_in_km/s": 5.76, "shear_sound_speed_of_a_polycrystal_in_km/s": 3.35, "Debye_mean_of_the_sound_speeds_in_km/s": 3.71, "highest_sound_speed_in_any_direction_in_km/s": 5.92, "lowest_sound_speed_in_any_direction_in_km/s": 3.07, "acoustic_impedance_of_a_polycrystal_in_MRayl": 43.8, "Debye_temperature_from_the_elastic_constants_in_K": 450, "least_lattice_thermal_conductivity_at_300_K_by_Cahill's_model_in_W/(m_K)": 1.01, "lattice_thermal_conductivity_at_300_K_by_Slack's_formula_in_W/(m_K)": null}, "structure": {"origin_choice": 2, "cell": {"a": 10.205}, "sites": [["Cs", "8a", 0.125, 0.125, 0.125], ["Os", "16d", 0.5, 0.5, 0.5], ["O", "48f", 0.4363, 0.125, 0.125]], "relaxed_in": "revTPSS", "starting_structure": "a calculated one from the Materials Project"}, "notes_on_the_results": {"notes": ["Sound, from the elastic constants by VASP's revTPSS: in a polycrystal 5.76 km/s lengthwise and 3.35 in shear, from a bulk modulus of 138 GPa, a shear modulus of 85.5 GPa and a density of 7.62 g/cm³. Its acoustic impedance is 43.8 MRayl.", "The three waves' speeds in km/s are 5.54, 3.55 and 3.55 along a. Over all directions they range from 3.07 to 5.92.", "Debye temperature: 450 K, from a mean speed of 3.71 km/s, which is over the single crystal's directions and weights the slowest waves most.", "Cahill's model gives 1.01 W/(m K) at 300 K for the conductivity that its lattice would have as a glass, which is roughly the least that it could have.", "In revTPSS it is a metal, whose electrons carry and scatter heat, so Slack's estimate is left out."]}, "run_times": {"this_calculation": ["The learned potential PET-OMat, finite-difference Hessian to precondition DFT's relaxation, 2 runs (18 atoms): 12 to 13 s each on 4 vCPUs (AMD EPYC).", "VASP, revTPSS relaxation in a fixed cell for the elastic constants, 2 runs (18 atoms, 8×8×8 k-mesh, 4 steps): 25 to 29 min each on 32 vCPUs (AMD EPYC).", "Together these used 28 vCPU-hours."]}}